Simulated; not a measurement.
{"formula": "K3TmY2S6", "space_group": "C2/m", "property": "orbital make-up of the electronic states", "method": {"name": "r²SCAN+rVV10, with Löwdin's projections of the states", "program": "our DFT code", "known_error": "In our tests on 61 crystals, our DFT code and VASP agreed within 0.05 eV on a centre and 1 point on a share nine times in ten, but another choice of orbitals often changes a share by 10 to 60% of itself, and typically moves a centre by 0.1 eV, or by 0.3 for an early metal's d and 0.7 for a metal's p."}, "notes": ["Our DFT code projects the states on free atoms' orbitals, made orthogonal by Löwdin's method, and our own script averages over energy, so counts and shares are approximate.", "A shell's centre is the mean energy of the middle 80% of its filled states, over all its element's atoms, and its marks are the means around their 10% and 90% points. Its count includes its share of the bonds, so a formally empty shell has one too.", "Energies are from the valence-band top, and states are counted down to −17 eV. A shell may have gaps between its marks, so its centre is a mean and needn't be a level. Weight in a distant band can pull a mark far out, and the centre too.", "The shares of the highest filled and the lowest empty state are means over any states that are degenerate with them. Those within 0.3 eV can differ, since a flatter band nearby can outweigh that state.", "The rest of the states lies in shells that aren't named, such as most elements' outer s, or in no orbital, as between the atoms. Most metals' empty p shells aren't projected on, so their neighbours' counts and shares take in part of that weight.", "The d shells of Tm and Y are wide enough to take in part of the neighbours' states, so their weight in the filled states can be too high.", "The remaining notes are on the crystal's structure and ground state.", "Tm is calculated as trivalent, with its 4f electrons held in the core, so their moment and levels are left out. Its PAW file is pslibrary's, regenerated with an added f projector that was set by agreement with VASP.", "Tm's empty 4f level may really lie below the conduction band, and narrow the gap.", "The gap in r²SCAN+rVV10 is usually too narrow, unless a real 4f level lies inside it."], "values": {"filled_shells": {"K 3p": {"electrons_per_atom": 6.0, "centre_eV": -12.74, "lower_mark_eV": -12.9, "upper_mark_eV": -12.4}, "Tm 5d": {"electrons_per_atom": 1.8, "centre_eV": null, "lower_mark_eV": null, "upper_mark_eV": -1.2}, "Y 4d": {"electrons_per_atom": 1.7, "centre_eV": null, "lower_mark_eV": null, "upper_mark_eV": -1.1}, "S 3p": {"electrons_per_atom": 4.9, "centre_eV": -1.47, "lower_mark_eV": -2.6, "upper_mark_eV": -0.5}}, "shares_within_0.3_eV_of_the_valence_band_top_percent": {"S 3p": 96, "Y 4d": 1, "Tm 5d": 1, "the rest": 2}, "shares_within_0.3_eV_of_the_conduction_band_bottom_percent": {"Y 4d": 53, "Tm 5d": 21, "S 3p": 8, "the rest": 18}, "shares_of_the_highest_filled_state_percent": {"S 3p": 99, "the rest": 1}, "shares_of_the_lowest_empty_state_percent": {"Y 4d": 53, "Tm 5d": 21, "S 3p": 7, "the rest": 19}}, "structure": {"cell": {"a": 6.933, "b": 12.01, "c": 7.623, "beta": 107.66}, "sites": [["K", "2a", 0, 0, 0], ["K", "4g", 0, 0.3327, 0], ["Tm", "2d", 0, 0.5, 0.5], ["Y", "4h", 0, 0.1666, 0.5], ["S", "4i", 0.2384, 0, 0.7035], ["S", "8j", 0.2325, 0.3352, 0.7033]], "relaxed_in": "r²SCAN+rVV10", "starting_structure": "a calculated one from the Alexandria database"}, "ground_state": {"method": "r²SCAN+rVV10", "program": "our DFT code", "energy_above_hull_meV_per_atom": 1, "magnetic_order_without_4f_moments": "none"}, "notes_on_the_results": {"notes": ["Part of Tm 5d lies far down, among the s bands, which pull its lower mark down to −11.1 eV, and can pull its centre too, which comes out at −3.03 eV, so neither is given as a value.", "Part of Y 4d lies far down, among the s bands, which pull its lower mark down to −11.1 eV, and can pull its centre too, which comes out at −2.83 eV, so neither is given as a value.", "The highest energy at which K 3p holds most of the states is −12.59 eV, and the next band begins 0.65 eV above that."]}, "run_times": {"this_property": ["Our DFT code, r²SCAN+rVV10 single point with density of states (12 atoms, 100 k-points, 800-point k-mesh for the density of states): 47 s on 16 vCPUs (Intel Xeon)."]}}